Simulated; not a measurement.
{"formula": "Sc2AuGa", "space_group": "Fm-3m", "property": "plasma frequency and Fermi velocity", "method": {"name": "r²SCAN", "program": "The DFT code and BoltzTraP2 26.3.1", "known_error": "In our tests on 28 metals, its plasma frequencies missed the measured ones by 13% in the median and were mostly too high, most of all in the magnets Fe and FeSn, at 1.7 and 2.6 times the measured."}, "notes": ["BoltzTraP2 interpolated the bands from 560 irreducible k-points. The sums over the Fermi surface are at 300 K, without spin–orbit coupling. The plasma frequency is Drude's, unscreened. All electrons are taken to have one mean free path λ, which isn't calculated. Correlations that make electrons heavier are left out."], "values": {"plasma_frequency_eV": 4.46, "rms_fermi_velocity_1e5_m_per_s": 5.58, "resistivity_times_mean_free_path_1e-16_ohm_m2": 14.3}, "structure": {"cell": {"a": 6.752}, "sites": [["Sc", "8c", 0.25, 0.25, 0.25], ["Au", "4a", 0, 0, 0], ["Ga", "4b", 0.5, 0.5, 0.5]], "relaxed_in": "r²SCAN", "starting_structure": "a calculated one from the Alexandria database"}, "ground_state": {"method": "r²SCAN", "program": "dft", "energy_above_hull_meV_per_atom": 26, "magnetic_order": "none"}, "notes_on_the_results": {"notes": ["On their own k-mesh, these sums have 0.47 states per eV and atom at the Fermi level."]}, "run_times": {"this_property": ["r²SCAN single point with band energies, 7 runs (4 atoms, 8×8×8 k-mesh): from 9 s (bands at 45 k-points) to 21 s (bands at 560 k-points) on 4 vCPUs (Intel Xeon), summing to 95 s.", "BoltzTraP2, band interpolation and Boltzmann transport, 4 runs (4 atoms, 4 bands): from 8 s (45 irreducible k-points) to 10 s (560 irreducible k-points) on 4 vCPUs (AMD EPYC), summing to 35 s.", "Together these used 8.7 vCPU-minutes."]}}